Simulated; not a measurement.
{"property": "binding of a point defect to a dislocation", "host": "CdTe", "host_structure": "zinc-blende", "dislocation": "30° Shockley partial", "burgers_vector": "1/6⟨112⟩, 2.68 Å long", "line": "⟨110⟩", "glide_plane": "{111}", "core": "Te core", "form": "another bonding, which relaxed from the start 'glide set, with its core atoms paired along the line'", "defect": "Cl in place of Te", "series": ["Substitutes for Te, and its vacancy, at the 30° Shockley partial (Te core) in CdTe, by defect", "Cl in place of Te at the dislocations of CdTe, by dislocation"], "definition": "The defect's energy in the perfect crystal less that at its best place found at the core, each over the same cell without it, so that a positive value means attraction. The defect is defined by the atoms added and removed, and may take any shape. The main value has the Fermi level 57% of the way up each method's own gap, which is about as near to the middle as the clean cores stay neutral in HSE06, and on each side the charge that HSE06 makes stable there, among those found. The cores' own bands keep their filling.", "cell": "A periodic cell of 576 atoms, 18.5 Å long along the line, has two straight dislocations of opposite sign, joined by a ribbon of intrinsic stacking fault. Each lies 22 Å from the nearest other, and the cell was strained to cancel its mean stress, except along the line. The two cores are chemically unlike, and can carry opposite charges, which shifts each one's electrostatic potential. One dislocation takes the defect.", "method": "Plane-wave PAW DFT in our DFT code, at 0 K, with no vibrations or spin–orbit coupling. Every run has a cutoff of 330 eV (the middle of its fade, and below the program's default for many elements), with our DFT code's larger frozen core for Cd and Te, and Gaussian smearing of 0.01 eV. r²SCAN relaxed the structures, at its own lattice. The values in HSE06 and a dielectric-dependent r²SCAN hybrid (13.3% exact exchange, which is 1/ε∞ in r²SCAN) are single points on those. Each supercell's energy follows our DFT code's search for lower electronic states, magnetic ones included. The reference is a perfect supercell of 576 atoms with the same length along the line. Forces are under 0.02 eV/Å, at the k-point (¼, ¼, ¼). Charged cells have Kumagai and Oba's correction, with r²SCAN's static permittivity (a mean of 10.7), and the two cells are aligned by the potential at the atoms farthest from the cores. A charge counts only where our own test finds its carriers bound to the defect, and not spread through the cell or along a core. A carrier that only a hybrid's own relaxation would trap is missed.", "search": "At the core the learned potential PET-MAD made 68 relaxations, from unlike sites and from random leaps. At each charge of the main search another learned potential relaxed 48 starts. DFT relaxed 21 structures: the lowest of those and some sites picked for their strain or bonding, and at other charges its own lowest and some with a bond opened. The perfect crystal was searched likewise, with 9 in DFT.", "known_errors": "This kind of calculation missed its small check against measurements. In Si, r²SCAN binds neutral O 44% and neutral B 90% more strongly than measured, and neutral Au 53% more weakly, though measurements average over sites. A weaker check of sites, mostly against images of nitride alloys, passed with 9 of 10: in eight cases in GaN, AlN and diamond (four from one experiment) r²SCAN puts the solute on the observed side of the core, as its size alone would, and in GaN it picks the dislocation that gathers more Al, but not the one that gathers more Mg. Binding energies in other hosts, and the charge levels, are unchecked. In 15 repeats, a cell with 1.8 times the atoms changed r²SCAN's binding by 0.025 eV (3%) on average, and by up to 0.08 eV (20%) for a charged dopant in GaAs. In 5, a longer line changed it by 0.016 eV (1%) on average. In 29 random cases, two searches from different seeds, one twice as wide and neither with exchanges of atoms, gave main values within 0.05 eV in 25. For a vacancy and an interstitial in SiC they differed by 0.6 and 0.7 eV (19 and 66%). In 6 cases the energy at some charge differed by over 0.1 eV, so the other charges and the levels are less sure. On 67 bindings in 14 semiconductors, r²SCAN in VASP differed by 0.024 eV (2%) on average, and at most by 0.18 eV (43%), for Cu in InP. That leaves out five in which VASP ended in another spin state, and those in which it gave no value. In 58 tests of r²SCAN, PBEsol and RPBE on small cells, these settings gave forces within 0.5% of those at 600 eV with the default cores.", "doubts": ["A charged defect's binding here includes the electrostatic potential of a charged line, which depends on the distance to the other core, and in a real crystal on its screening.", "Some of these results are doubtful; see the notes after them."], "charge": {"at_the_core": 1, "in_the_perfect_crystal": 1}, "binding_energy_eV": {"r²SCAN": 1.09, "HSE06": 1.14, "dielectric-dependent r²SCAN hybrid": 1.16}, "agreement": "All find attraction. They span 0.07 eV, or 6% of their mean size.", "by_charge": {"+3": {"r²SCAN at the core": "3 Cd at 2.69–2.73 Å, 0.0 μB, but not stable while the clean core is neutral, so the core itself may hold these carriers", "r²SCAN in the perfect crystal": "not calculated"}, "+2": {"r²SCAN at the core": "3 Cd at 2.69–2.73 Å, 1.0 μB, but not stable while the clean core is neutral, so the core itself may hold these carriers", "r²SCAN in the perfect crystal": "not calculated"}, "+1": {"r²SCAN at the core": "3 Cd at 2.66–2.84 Å, 0.0 μB", "r²SCAN in the perfect crystal": "4 Cd at 2.91–2.92 Å, 0.0 μB", "binding_eV": {"r²SCAN": 1.09, "HSE06": 1.14}}, "0": {"r²SCAN at the core": "leaves electrons in a band", "r²SCAN in the perfect crystal": "leaves electrons in a band"}, "−1": {"r²SCAN at the core": "not calculated", "r²SCAN in the perfect crystal": "leaves electrons in a band"}}, "charge_levels": {"about": "Transitions between the charges that count, in eV above the perfect crystal's valence edge, so with no shallow, hydrogen-like ones. HSE06 has only the charges that r²SCAN makes stable, or nearly so, in or near its gap, at the core or in the crystal. The core's are given only within the window in which the clean core stays neutral, as judged by the clean array's bands and by opening or forming a bond to trap two carriers, with like trials of one. Here it's narrowed by a deeper trap, which separate runs found by relaxing a guest's charged form without the guest.", "r²SCAN": {"crystal's_gap": 1.17, "in_the_perfect_crystal": "none found", "window": [0.55, 1.12], "at_the_core": "none found", "binding_eV_with_the_Fermi_level_at_the_window's_ends": [1.09, 1.09]}, "HSE06": {"crystal's_gap": 1.52, "in_the_perfect_crystal": "none found", "window": [0.86, 1.46], "at_the_core": "none found", "binding_eV_with_the_Fermi_level_at_the_window's_ends": [1.14, 1.14]}}, "by_place": {"about": "r²SCAN's binding at each unlike place that it relaxed, with the charge +1 there and in the perfect crystal.", "columns": ["x from the core's middle (Å)", "y", "the clean site's volume (% over the crystal's)", "nearest atoms", "binding (eV)"], "rows": [[1.8, -0.6, 6.8, "3 Cd at 2.66–2.84 Å", 1.09], [1.8, -0.6, -1.1, "3 Cd at 2.67–2.84 Å", 1.09], [-2.2, -0.6, -1.4, "3 Cd at 2.68–2.82 Å", 1.07], [-2.2, -0.6, 4.8, "3 Cd at 2.68–2.78 Å", 1.05], [-0.7, -4.3, -2.3, "3 Cd at 2.69–2.77 Å", 0.47], [-10.2, -11.8, 0.0, "4 Cd at 2.86–2.98 Å", 0.01, "between the dislocations"]]}, "structures_in_r²SCAN": {"about": "Of the main states. Atoms are given in Å from the guest, with z along the line, and at the core y normal to {111}. The crystal's nearest neighbours are 2.84 Å apart. A Löwdin charge depends on its basis, and suits only a comparison of the two places.", "clean_core": {"period_ang": 9.27, "in_9.27_ang_of_line": {"rings_of_3_4_5_or_7_atoms": {"4": 1}, "atoms_without_their_four_usual_neighbours": {"Te bonded to 3 Cd": 2}}, "shortest_and_longest_bonds_ang": {"Cd–Te": [2.76, 2.94]}, "least_and_greatest_bond_angle_deg": [84, 134]}, "at_the_core": {"ang_from_the_core's_middle": 1.9, "side": "the extra half-plane's (compressed)", "clean_site's_Voronoi_volume_percent_over_the_crystal's": 6.8, "clean_site's_neighbours": {"Cd": 3}, "electron's_potential_energy_at_the_clean_site_over_the_far_atoms'_eV": 0.78, "nearest_atoms": "3 Cd at 2.66–2.84 Å", "ang_off_its_site": 0.63, "host_atoms_that_moved_over_0.3_bonds": 3, "Lowdin_charge_e": -0.68, "moment_added_to_the_cell_muB": 0.0, "charge_correction_eV": 0.06, "atoms": ["Cl 0.00 0.00 0.00", "Cd 0.02 -2.66 0.19", "Cd 2.41 1.13 -0.31", "Cd -2.49 1.06 0.88", "Te -3.67 0.24 -1.59", "Te -0.19 0.17 4.07", "Te 3.77 0.23 2.00", "Te 1.30 -3.49 -2.20", "Te -2.64 -3.51 0.50", "Te 2.06 3.91 -0.77", "Te -1.98 3.88 1.21", "Te 1.35 -3.57 2.48", "Te 3.75 0.23 -2.63", "Cd -2.25 1.19 -3.84", "Te -3.78 0.26 3.19", "Cd -3.91 -2.58 -1.84", "Cd 2.38 1.11 4.35"]}, "in_the_perfect_crystal": {"nearest_atoms": "4 Cd at 2.91–2.92 Å", "ang_off_its_site": 0.0, "host_atoms_that_moved_over_0.3_bonds": 0, "Lowdin_charge_e": -0.69, "moment_added_to_the_cell_muB": 0.0, "charge_correction_eV": 0.06, "atoms": ["Cl 0.00 0.00 0.00", "Cd 2.74 0.97 0.00", "Cd 0.00 -2.91 0.00", "Cd -1.38 0.97 -2.39", "Cd -1.37 0.97 2.39", "Te 3.97 -0.02 -2.32", "Te 1.34 -3.74 -2.32", "Te 2.63 3.77 0.00", "Te -1.32 3.77 -2.28", "Te 3.97 -0.02 2.32", "Te -1.31 3.77 2.28", "Te -4.00 -0.02 -2.28", "Te 1.34 -3.74 2.32", "Te -4.00 -0.02 2.28", "Te -2.68 -3.74 0.00", "Te 0.02 -0.02 -4.61", "Te 0.02 -0.02 4.61"]}}, "notes_on_the_results": {"doubts": ["Atoms over two bonds from the defect moved by up to 1.3 Å, so the core has shifted or been rebuilt, and the value holds for one defect in each 19 Å of line."]}, "run_times": ["r²SCAN relaxation of the host alone in the dipole's cell, with a search for lower electronic states, in our DFT code (576 atoms): 81 s on one H200.", "a search of a defect's sites and shapes, with the learned potential PET-MAD, 2 runs (576 atoms): 186 to 230 s each on 16 vCPUs (AMD EPYC).", "r²SCAN relaxation of the defect in the dipole's cell, with a search for lower electronic states, in our DFT code, 21 runs (576 atoms): 71 to 191 s each on one H100.", "relaxations with a learned potential, and not DFT, 8 runs (576 atoms): 5 to 13 s each on one shared H100.", "r²SCAN relaxation of the host after the guest has left, in the dipole's cell, with a search for lower electronic states, in our DFT code, 7 runs (576 atoms): 87 to 120 s each on one H100.", "HSE06 single point of the defect in the dipole's cell, with a search for lower electronic states, in our DFT code, 3 runs (576 atoms): 178 to 180 s each on one H100.", "HSE06 single point of the host alone in the dipole's cell, with a search for lower electronic states, in our DFT code (576 atoms): 143 s on one H200.", "r²SCAN relaxation of carriers that the clean core traps, in the dipole's cell, with a search for lower electronic states, in our DFT code, 7 runs (576 atoms): 87 to 180 s each on one H100.", "HSE06 single point of carriers that the clean core traps, in the dipole's cell, with a search for lower electronic states, in our DFT code, 3 runs (576 atoms): 159 to 165 s each on one H100.", "dielectric-dependent r²SCAN hybrid single point of the defect in the dipole's cell, with a search for lower electronic states, in our DFT code (576 atoms): 250 s on one H100.", "dielectric-dependent r²SCAN hybrid single point of the host alone in the dipole's cell, with a search for lower electronic states, in our DFT code (576 atoms): 204 s on one H200.", "r²SCAN relaxation of the host alone in the perfect supercell, with a search for lower electronic states, in our DFT code (576 atoms): 61 s on one H100.", "r²SCAN relaxation of the defect in the perfect supercell, with a search for lower electronic states, in our DFT code, 9 runs (576 atoms): 69 to 101 s each on one H100.", "HSE06 single point of the defect in the perfect supercell, with a search for lower electronic states, in our DFT code (576 atoms): 181 s on one H100.", "HSE06 single point of the host alone in the perfect supercell, with a search for lower electronic states, in our DFT code (576 atoms): 135 s on one H200.", "dielectric-dependent r²SCAN hybrid single point of the defect in the perfect supercell, with a search for lower electronic states, in our DFT code (576 atoms): 247 s on one H100.", "dielectric-dependent r²SCAN hybrid single point of the host alone in the perfect supercell, with a search for lower electronic states, in our DFT code (576 atoms): 201 s on one H200."]}